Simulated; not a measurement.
{"formula": "SrSn2Se4", "space_group": "Fdd2", "property": "relaxed structure and ground state", "method": {"name": "LDA", "program": "dft", "in_general": "The crystal is relaxed with density functional theory in a plane-wave PAW code, using LDA, the local density approximation, with spin. DFT starts from a learned potential's guess (PET-MAD or PET-OMat) where that lies near the starting structure, and from the starting structure too where the guess goes far. A few collinear magnetic orders are tried wherever a moment survives, and the relaxation keeps the starting symmetry unless such an order lowers it. All this is at 0 K, for perfectly ordered crystals, without zero-point energy, spin–orbit coupling, a Hubbard U or long-range dispersion forces.", "caveats": ["Its PAW files were made for PBE, and in tests two programs' LDA formation energies typically differed by 0.01 eV per atom, and by 0.02 in oxides."]}, "structure": {"cell": {"a": 20.519, "b": 20.703, "c": 14.583}, "sites": [["Sr", "8a", 0, 0, 0], ["Sr", "8a", 0, 0, 0.4792], ["Sr", "16b", 0.0034, 0.2463, 0.9905], ["Sn", "16b", 0.0598, 0.1265, 0.1985], ["Sn", "16b", 0.0904, 0.3787, 0.2636], ["Sn", "16b", 0.1084, 0.3728, 0.7681], ["Sn", "16b", 0.1104, 0.1243, 0.7495], ["Se", "16b", 0.039, 0.3742, 0.5918], ["Se", "16b", 0.021, 0.1214, 0.8683], ["Se", "16b", 0.0142, 0.1282, 0.3592], ["Se", "16b", 0.0292, 0.376, 0.0793], ["Se", "16b", 0.1089, 0.2254, 0.6504], ["Se", "16b", 0.1079, 0.0234, 0.6495], ["Se", "16b", 0.1179, 0.2267, 0.1432], ["Se", "16b", 0.1184, 0.0267, 0.1423]], "relaxed_in": "LDA", "starting_structure": "a measured one from the Crystallography Open Database", "before_relaxation": {"space_group": "Fdd2", "cell": {"a": 21.892, "b": 21.893, "c": 13.547}, "sites": [["Sr", "8a", 0, 0, 0], ["Sr", "8a", 0, 0, 0.4948], ["Sr", "16b", 0.0018, 0.2473, 0.9958], ["Sn", "16b", 0.0683, 0.1254, 0.2067], ["Sn", "16b", 0.0741, 0.3748, 0.2785], ["Sn", "16b", 0.1127, 0.3761, 0.7489], ["Sn", "16b", 0.114, 0.1246, 0.7488], ["Se", "16b", 0.0317, 0.3755, 0.6107], ["Se", "16b", 0.0337, 0.1231, 0.8794], ["Se", "16b", 0.0359, 0.127, 0.3844], ["Se", "16b", 0.0369, 0.3743, 0.0979], ["Se", "16b", 0.1205, 0.2153, 0.6332], ["Se", "16b", 0.121, 0.0355, 0.6299], ["Se", "16b", 0.1222, 0.2156, 0.1301], ["Se", "16b", 0.1227, 0.034, 0.1329]]}}, "values": {"volume_Å3_per_atom": 27.66, "density_g_per_cm3": 5.5, "formation_energy_eV_per_atom": -0.818, "band_gap_eV": 1.05, "least_direct_gap_eV": 1.09, "magnetic_order": "none"}, "measured": ["The calculation began from the structure of COD 4000406 (Assoud et al., Chemistry of Materials, 2004, doi:10.1021/cm0499242)."], "notes_on_the_results": {"notes": ["Relaxed SrSn₂Se₄: space group Fdd2, 56 atoms in the primitive cell, 27.66 Å³ per atom, 5.50 g/cm³", "Neighbours: Sr1, Sr2 and Sr3 have 8 Se at 3.01 to 3.36 Å. Sn1 and Sn4 have 4 Se at 2.52 to 2.55 Å [SnSe₄, with angles of 100 to 119°]. Sn2 has 5 Se (4 at 2.75 to 2.97 and 1 at 3.45 Å) and 1 Sn at 3.39 Å [2 more Se at 3.55 to 3.65 Å]. Sn3 has 4 Se at 2.84 to 2.95 Å [SnSe₄, all to one side, with angles of 84 to 135°; 2 more Se at 3.50 Å]. Se1, Se3, Se4, Se5, Se7 and Se8 have 2 Sn (1 at 2.52 to 2.55 and 1 at 2.84 to 2.97 Å) and 2 Sr at 3.01 to 3.33 Å. Se2 has 2 Sn at 2.53 and 2.75 Å (103° apart) and 2 Sr at 3.16 and 3.19 Å. Se6 has 3 Sn (1 at 2.55, 1 at 2.90 and 1 at 3.45 Å) and 2 Sr at 3.19 and 3.36 Å. The shortest Sr–Sn distance is 3.85 Å.", "DFT ends in this structure both from the starting structure and from a learned potential's guess.", "Formation energy: −0.818 eV per atom, from fcc Sr (space group Fm-3m), white Sn (space group I4_1/amd; LDA puts this form 18 meV per atom lower than grey Sn) and trigonal Se (space group P3_121).", "Magnetism: no moments survive from a start with parallel spins.", "Band gap (LDA): 1.05 eV, indirect, from a point near k = (0.35, 0, 0.31) to a point near k = (0, 0, 0.41). At their nearest, the two edges' k-points lie 0.12 Å⁻¹ apart. The least direct gap is 1.09 eV, at a point near k = (0.15, 0, 0.37). Here k is in the reciprocal axes of the conventional cell."]}, "run_times": {"this_calculation": ["The learned potential PET-MAD, first guess at the structure, which DFT may not use (56 atoms): 29 s on 4 vCPUs (AMD EPYC).", "LDA single point, 3 runs (56 atoms): from 26 s to 62 s (both of those: 2×2×2 k-mesh, spin-polarised) on 16 vCPUs, summing to 2.2 min.", "LDA relaxation, 3 runs (56 atoms, 2×2×2 k-mesh): from 19 s (2 steps) to 1.7 min (11 steps) on 16 vCPUs (AMD EPYC), summing to 2.8 min.", "LDA single point with band energies, 4 runs (56 atoms, 2×2×2 k-mesh): from 62 s (bands at 14 k-points) to 4.4 min (bands at 30 k-points) on 16 vCPUs, summing to 9.0 min.", "Together these used 3.8 vCPU-hours."]}}